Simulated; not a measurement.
{"formula": "Ba2Sr2BiSbO", "space_group": "I4mm", "property": "orbital make-up of the electronic states", "method": {"name": "r²SCAN+rVV10, with Löwdin's projections of the states", "program": "our DFT code", "known_error": "In our tests on 61 crystals, our DFT code and VASP agreed within 0.05 eV on a centre and 1 point on a share nine times in ten, but another choice of orbitals often changes a share by 10 to 60% of itself, and typically moves a centre by 0.1 eV, or by 0.3 for an early metal's d and 0.7 for a metal's p."}, "notes": ["Our DFT code projects the states on free atoms' orbitals, made orthogonal by Löwdin's method, and our own script averages over energy, so counts and shares are approximate.", "A shell's centre is the mean energy of the middle 80% of its filled states, over all its element's atoms, and its marks are the means around their 10% and 90% points. Its count includes its share of the bonds, so a formally empty shell has one too.", "What a shell has below the lowest energy that is counted, as in the 2s bands of N, O and F, is left out, so its count can be short.", "Energies are from the valence-band top, and states are counted down to −12 eV, or −17 for Ba 5p, Bi 6s and Sb 5s. A shell may have gaps between its marks, so its centre is a mean and needn't be a level. Weight in a distant band can pull a mark far out, and the centre too.", "The shares of the highest filled and the lowest empty state are means over any states that are degenerate with them. Those within 0.3 eV can differ, since a flatter band nearby can outweigh that state.", "The rest of the states lies in shells that aren't named, such as most elements' outer s, or in no orbital, as between the atoms. Most metals' empty p shells aren't projected on, so their neighbours' counts and shares take in part of that weight.", "The empty d shells of Ba and Sr are projected on for the shares, and not for the counts.", "The d shells of Ba and Sr are wide enough to take in part of the neighbours' states, so their weight in the filled states can be too high.", "These states are calculated without spin–orbit coupling, which would split Ba 5p, Bi 6p and Sb 5p, and could mix or swap the make-up of the band edges.", "The remaining notes are on the crystal's structure and ground state.", "The ground state's two gaps alone don't show whether spin–orbit coupling has inverted the bands.", "Without spin–orbit coupling, the gap in r²SCAN+rVV10 of a compound of Pb, Bi or Po can be far wider than the real one, as it is in PbTe and Bi₂Te₃.", "With spin–orbit coupling a gap in r²SCAN+rVV10 is usually too narrow, unless the bands are inverted, so it needn't be nearer the real one than the gap without."], "values": {"filled_shells": {"Ba 5p": {"electrons_per_atom": 6.0, "centre_eV": -13.5, "lower_mark_eV": -13.7, "upper_mark_eV": -13.4}, "Bi 6s": {"electrons_per_atom": 1.8, "centre_eV": -9.61, "lower_mark_eV": -9.7, "upper_mark_eV": -9.5}, "Bi 6p": {"electrons_per_atom": 4.9, "centre_eV": -1.08, "lower_mark_eV": -1.8, "upper_mark_eV": -0.6}, "Sb 5s": {"electrons_per_atom": 1.8, "centre_eV": -8.02, "lower_mark_eV": -8.2, "upper_mark_eV": -7.9}, "Sb 5p": {"electrons_per_atom": 4.9, "centre_eV": -1.17, "lower_mark_eV": -1.9, "upper_mark_eV": -0.6}, "O 2p": {"electrons_per_atom": 5.4, "centre_eV": -3.0, "lower_mark_eV": -3.5, "upper_mark_eV": -2.3}}, "shares_within_0.3_eV_of_the_valence_band_top_percent": {"Bi 6p": 50, "Sb 5p": 32, "Ba 5d": 9, "Sr 4d": 3, "O 2p": 2, "the rest": 4}, "shares_within_0.3_eV_of_the_conduction_band_bottom_percent": {"Ba 5d": 76, "Sr 4d": 13, "Bi 6p": 3, "Sb 5p": 3, "the rest": 5}, "shares_of_the_highest_filled_state_percent": {"Bi 6p": 53, "Sb 5p": 41, "O 2p": 1, "the rest": 4}, "shares_of_the_lowest_empty_state_percent": {"Ba 5d": 80, "Sr 4d": 16, "the rest": 5}}, "structure": {"cell": {"a": 5.078, "c": 18.033}, "sites": [["Ba", "2a", 0, 0, 0], ["Ba", "2a", 0, 0, 0.3345], ["Sr", "4b", 0, 0.5, 0.1631], ["Bi", "2a", 0, 0, 0.798], ["Sb", "2a", 0, 0, 0.5322], ["O", "2a", 0, 0, 0.1591]], "relaxed_in": "r²SCAN+rVV10", "starting_structure": "a calculated one from the Open Quantum Materials Database"}, "ground_state": {"method": "r²SCAN+rVV10", "program": "our DFT code", "energy_above_hull_meV_per_atom": 0, "magnetic_order": "none"}, "notes_on_the_results": {"notes": ["The highest energy at which Ba 5p holds most of the states is −13.33 eV, and the next band begins 3.50 eV above that."]}, "run_times": {"this_property": ["Our DFT code, r²SCAN+rVV10 single point with density of states, 2 runs (7 atoms, 6×6×6 k-mesh, 12×12×12 k-mesh for the density of states): 23 to 32 s each on 16 vCPUs (AMD EPYC).", "Of these, the runs added for the analysis of the shells (methods run: r²SCAN+rVV10) used 8.5 vCPU-minutes.", "Of these, the runs added for the analysis of the band edges (methods run: r²SCAN+rVV10) used 6.1 vCPU-minutes.", "A calculation may also rest on runs that weren't added for it."]}}